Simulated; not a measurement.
{"formula": "Ba2Mn(BO3)2", "space_group": "R-3m", "property": "infrared spectrum", "method": {"name": "r²SCAN+U (U = 1.7 eV on Mn), from the harmonic vibrations at Γ and the Born charges, with those charges from Berry phases, and with the electronic permittivity in HSE06", "program": "dft", "known_error": "In our tests of r²SCAN on 200 measured infrared and Raman lines of 41 crystals, half of the frequencies were within 1.6% and nine in ten within 7%, soft ones worst, but no intensity was compared with a measurement; none of those tests was on a magnet."}, "notes": ["In our tests HSE06's electronic permittivity was 5% below the measured one in MnO, and 7 to 25% below PBEsol+U's in four oxides.", "By symmetry, the optical modes are 4A1g + 5Eg, seen in Raman spectra alone; 4A2u + 5Eu, seen in infrared spectra alone; and A1u + A2g, seen in neither.", "Only a few kinds of bond are examined in naming a mode's motion, so it may also stretch others.", "The magnetic order has less symmetry than the atoms, and the modes are averaged over its domains, so any splitting that it causes is left out.", "The lines are at their harmonic, transverse frequencies. Stability away from Γ wasn't calculated. Intensities are areas, averaged over directions and for a mole of the formula as it's written. A relative one has the largest as 100, and is null where symmetry forbids the line. Brackets give the direction of the field that is absorbed. Only the main shares of the kinetic energy are given.", "The remaining notes are on the crystal's structure and ground state.", "In our tests on oxides of divalent Mn or Ni, the gap in r²SCAN with a U was mostly too narrow, by up to 1.8 eV.", "r²SCAN+U can choose the wrong magnetic order, or give one to a crystal that really has none."], "structure": {"cell": {"a": 5.419, "c": 16.797}, "sites": [["Ba", "6c", 0, 0, 0.2235], ["Mn", "3a", 0, 0, 0], ["B", "6c", 0, 0, 0.4133], ["O", "18h", 0.1476, 0.8524, 0.5871]], "relaxed_in": "r²SCAN+U (U = 1.7 eV on Mn)", "starting_structure": "a calculated one from the Open Quantum Materials Database"}, "values": {"infrared_active_lines": 9, "strongest_line_cm-1": 1216, "its_intensity_km_per_mol": 5385, "total_intensity_km_per_mol": 8416, "highest_polar_longitudinal_frequency_cm-1": 1331, "lines": [{"frequency_cm-1": 46, "symmetry": "Eg", "relative_intensity": null, "raman_active": true, "kinetic_energy": "O 56%, Ba 39%"}, {"frequency_cm-1": 88, "symmetry": "A1g", "relative_intensity": null, "raman_active": true, "kinetic_energy": "Ba 100%"}, {"frequency_cm-1": 111, "symmetry": "A2u (∥ c)", "relative_intensity": 6, "raman_active": false, "kinetic_energy": "O 46%, Ba 37%"}, {"frequency_cm-1": 154, "symmetry": "Eg", "relative_intensity": null, "raman_active": true, "kinetic_energy": "Ba 57%, O 41%"}, {"frequency_cm-1": 155, "symmetry": "Eu (⊥ c)", "relative_intensity": 4, "raman_active": false, "kinetic_energy": "Mn 43%, Ba 35%, O 18%"}, {"frequency_cm-1": 200, "symmetry": "A2g", "relative_intensity": null, "raman_active": false, "kinetic_energy": "O 100%", "motion": "turns BO₃ groups"}, {"frequency_cm-1": 202, "symmetry": "Eu (⊥ c)", "relative_intensity": 18, "raman_active": false, "kinetic_energy": "O 63%, Mn 32%"}, {"frequency_cm-1": 233, "symmetry": "A1u", "relative_intensity": null, "raman_active": false, "kinetic_energy": "O 100%", "motion": "turns BO₃ groups"}, {"frequency_cm-1": 235, "symmetry": "Eg", "relative_intensity": null, "raman_active": true, "kinetic_energy": "O 86%", "motion": "shifts BO₃ groups"}, {"frequency_cm-1": 235, "symmetry": "A2u (∥ c)", "relative_intensity": 5, "raman_active": false, "kinetic_energy": "Mn 80%, O 16%", "motion": "stretches Mn–O"}, {"frequency_cm-1": 266, "symmetry": "Eu (⊥ c)", "relative_intensity": 16, "raman_active": false, "kinetic_energy": "O 83%", "motion": "turns BO₃ groups"}, {"frequency_cm-1": 295, "symmetry": "A1g", "relative_intensity": null, "raman_active": true, "kinetic_energy": "O 81%, B 19%", "motion": "shifts BO₃ groups"}, {"frequency_cm-1": 572, "symmetry": "Eg", "relative_intensity": null, "raman_active": true, "kinetic_energy": "O 92%", "motion": "bends BO₃ groups"}, {"frequency_cm-1": 577, "symmetry": "Eu (⊥ c)", "relative_intensity": 2, "raman_active": false, "kinetic_energy": "O 91%", "motion": "bends BO₃ groups"}, {"frequency_cm-1": 733, "symmetry": "A2u (∥ c)", "relative_intensity": 5, "raman_active": false, "kinetic_energy": "B 83%, O 17%", "motion": "bends BO₃ groups"}, {"frequency_cm-1": 774, "symmetry": "A1g", "relative_intensity": null, "raman_active": true, "kinetic_energy": "B 81%, O 19%", "motion": "bends BO₃ groups"}, {"frequency_cm-1": 918, "symmetry": "A2u (∥ c)", "relative_intensity": 0, "raman_active": false, "kinetic_energy": "O 100%", "motion": "stretches B–O symmetrically"}, {"frequency_cm-1": 930, "symmetry": "A1g", "relative_intensity": null, "raman_active": true, "kinetic_energy": "O 100%", "motion": "stretches B–O symmetrically"}, {"frequency_cm-1": 1190, "symmetry": "Eg", "relative_intensity": null, "raman_active": true, "kinetic_energy": "B 76%, O 24%", "motion": "stretches B–O antisymmetrically"}, {"frequency_cm-1": 1216, "symmetry": "Eu (⊥ c)", "relative_intensity": 100, "raman_active": false, "kinetic_energy": "B 76%, O 24%", "motion": "stretches B–O antisymmetrically"}]}, "ground_state": {"method": "r²SCAN+U", "program": "dft", "energy_above_hull_meV_per_atom": 0, "magnetic_order": "antiferromagnetic"}, "notes_on_the_results": {"notes": ["The Born charges, as means over directions and each element's atoms, are 2.78 for Ba, 2.50 for Mn, 2.04 for B and −2.02 for O. A line's dipole needn't follow from the mean Born charges, since their principal values run from 0.50 to 2.81 for B and from −2.78 to −1.36 for O."]}, "run_times": {"this_property": ["r²SCAN+U finite-difference Γ-point phonons with their ground state (22 atoms, 36 k-points, spin-polarised): 3.9 min on 16 vCPUs (Intel Xeon).", "r²SCAN+U single point with Berry-phase polarisation, 21 runs (22 atoms, 60 k-points, spin-polarised): 10 to 34 s each on 16 vCPUs (Intel Xeon), summing to 8.4 min.", "HSE06 single point (22 atoms, 12 k-points, spin-polarised): 27 s on 16 vCPUs (Intel Xeon).", "HSE06 DFPT permittivity and Born charges with their ground state (22 atoms, 12 k-points, further k-points of its own for the field's response, spin-polarised): 3.9 min on 16 vCPUs (Intel Xeon).", "Together these used 4.4 vCPU-hours."]}}